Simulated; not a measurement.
{"formula": "Y3Ga5O12", "space_group": "Ia-3d", "property": "dielectric response", "method": {"name": "r²SCAN perturbation theory, at 0 K", "program": "dft", "known_error": "In our tests against measurements, in r²SCAN, electronic permittivities of main-group and closed-shell compounds were typically 4% too high (65 crystals), and static ones under 20 were 4% off (85, mostly measured at room temperature)."}, "notes": ["The indices and the reflectance, at normal incidence, hold well below the gap and above the vibrations, and the polarisability is by Clausius and Mossotti's relation.", "Tensors have x along a and y in the plane of a and b, and a Born tensor is that of the atom at its site's listed position, with a row for each direction of the field. An element's sites are numbered in the structure's order.", "The listed frequencies are harmonic, at Γ and transverse, with each degenerate set given once. Stability away from Γ wasn't calculated.", "The remaining notes are on the crystal's structure and ground state.", "The gap in r²SCAN is typically 20 to 30% too narrow, by our tests."], "values": {"static_permittivity": 12.5, "electronic_permittivity": 3.84, "ionic_permittivity": 8.7, "refractive_index": 1.96, "principal_refractive_indices": [1.959, 1.959, 1.959], "birefringence": 0.0, "reflectance_below_the_gap": 0.105, "electronic_polarisability_Å3_per_formula_unit": 26.9, "static_permittivity_tensor": [[12.5, 0, 0], [0, 12.5, 0], [0, 0, 12.5]], "electronic_permittivity_tensor": [[3.84, 0, 0], [0, 3.84, 0], [0, 0, 3.84]], "born_charges_e": [{"site": "Y", "mean": 3.77, "tensor": [[3.86, 0, 0], [0, 3.72, -0.07], [0, -0.07, 3.72]]}, {"site": "Ga1", "mean": 3.33, "tensor": [[3.33, 0, 0.21], [0.21, 3.33, 0], [0, 0.21, 3.33]]}, {"site": "Ga2", "mean": 2.77, "tensor": [[3.13, 0, 0], [0, 2.59, -0.07], [0, 0.07, 2.59]]}, {"site": "O", "mean": -2.19, "tensor": [[-2.13, 0.01, -0.12], [0.09, -2.06, 0.18], [-0.17, 0.16, -2.38]]}], "infrared_active_frequencies_cm-1": [105, 111, 145, 157, 200, 234, 256, 300, 319, 324, 367, 372, 417, 475, 587, 622, 687], "permittivity_that_each_adds": [0.07, 0.22, 0.66, 0.0, 0.08, 0.5, 0.58, 0.38, 0.27, 3.41, 0.93, 0.88, 0.0, 0.02, 0.35, 0.33, 0.02], "other_optical_frequencies_cm-1": [112, 127, 131, 132, 133, 137, 139, 147, 151, 156, 158, 171, 172, 177, 184, 194, 203, 216, 227, 234, 238, 239, 241, 243, 258, 266, 272, 273, 283, 283, 290, 296, 307, 313, 323, 326, 333, 335, 335, 346, 351, 351, 354, 370, 382, 389, 390, 395, 409, 409, 425, 444, 464, 470, 483, 484, 489, 496, 508, 513, 513, 527, 553, 574, 594, 598, 609, 637, 640, 657, 670, 684, 706, 723, 724, 726, 737, 743, 747, 750], "highest_polar_longitudinal_frequency_cm-1": 717}, "measured": ["The measured refractive index is 1.916, for light of 1,086.7 nm, by minimum deviation, on a single crystal (Holton et al., AFML-TR-74-126, 1974).", "An index that is measured with visible or near-infrared light lies above its long-wavelength limit, and the more so the nearer the light is to the gap.", "Measured: electronic permittivity 3.72 (garnet).", "Measured: refractive index 1.91 (garnet, at 1060 nm).", "Measured: refractive index 1.93 (single crystal, at 633 nm).", "Measured: static permittivity 11.56 (microwave dielectric ceramic).", "Measured: static permittivity 12.6 (garnet)."], "structure": {"cell": {"a": 12.282}, "sites": [["Y", "24c", 0.125, 0, 0.25], ["Ga", "16a", 0, 0, 0], ["Ga", "24d", 0.375, 0, 0.25], ["O", "96h", 0.0276, 0.0552, 0.6499]], "relaxed_in": "r²SCAN", "starting_structure": "a measured one from the Crystallography Open Database"}, "ground_state": {"method": "r²SCAN", "program": "dft", "energy_above_hull_meV_per_atom": 0, "magnetic_order": "none"}, "notes_on_the_results": {"notes": ["Of the 8.70 that the ions add to the mean permittivity, 3.41 comes from the vibration at 324 cm⁻¹ (kinetic energy 50% O, 27% Ga and 22% Y), 0.93 from that at 367 cm⁻¹ (74% O and 23% Ga) and 0.88 from that at 372 cm⁻¹ (71% O and 29% Ga). The lowest vibration that adds 0.1 or more is at 111 cm⁻¹ (75% Ga and 19% O), and adds 0.22. The polar vibrations' mean frequency, weighted by what each adds and taken over inverse squares, is 264 cm⁻¹. That leaves out those under 111 cm⁻¹, which together add only 0.07.", "The lowest optical vibration's kinetic energy is 64% Y, 24% Ga and 12% O, and the highest one's 89% O.", "The structure's symmetry forbids piezoelectricity."]}, "run_times": {"this_property": ["r²SCAN DFPT Γ-point phonons, permittivity and Born charges with their ground state (80 atoms, 3×3×3 k-mesh, 3×3×3 k-mesh for the density and further k-points of its own for the field's response): 7.0 min on 16 vCPUs (AMD EPYC)."]}}